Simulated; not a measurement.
{"formula": "Sr2CoMoO6", "space_group": "C2/m", "property": "relaxed structure and formation energy", "method": {"name": "r²SCAN+U (U = 2.3 eV on Co and 2.7 eV on Mo)", "program": "dft", "known_error": "On oxides and halides with a U in our tests, it missed measured formation enthalpies by 0.03 eV per atom and volumes by 1% on average. Its competing phases and elements may have used any of our builds. Put on one zero, their energies agreed within 0.13 meV per atom in nine of ten, but about one magnetic run in fifty ended in another state."}, "notes": ["A learned potential took the relaxation's first steps, and DFT finished it. No distortion of lower symmetry was looked for, except any that an order of spins or orbitals brings, so the crystal may be unstable against one.", "The hull is built from a list of measured and predicted phases of these elements, in the same method. Most of those were relaxed by a learned potential and then loosely by DFT, which in a few left the potential's cell as it was.", "The energies of the metals with a U, and of O₂, F₂ and Cl₂, each have a shift that is fitted to measured formation enthalpies.", "A label such as O1 counts that element's sites, in the structure's order.", "The formation energy is relative to fcc Sr (ferromagnetic in r²SCAN, unlike the real metal; the moments lower that metal by about 8 meV per Sr atom), Co's fitted energy, Mo's fitted energy and O₂'s fitted energy.", "Its gap is called direct or indirect in the zone of the magnetic cell, which is twice as large as the crystal's primitive cell and folds its bands.", "In our tests on oxides, the gap in r²SCAN with a U missed measured ones by 0.5 eV on average, and was about as often too wide as too narrow.", "r²SCAN+U can choose the wrong magnetic order, or give one to a crystal that really has none.", "With a U, an order of the d orbitals can distort a crystal far more than it really does."], "caution": "Some of these results are doubtful; see the notes after them.", "values": {"formation_energy_eV_per_atom": -2.5, "energy_above_hull_meV_per_atom": 0, "band_gap_eV": 1.85, "gap_is_direct": false, "least_direct_gap_eV": 1.92, "density_g_per_cm3": 5.71, "volume_Å3_per_atom": 12.39, "magnetic_order": "antiferromagnetic", "kind_of_order_is_decided_in_this_method": true, "net_moment_μB_per_formula_unit": 0.0, "dimensions_of_bonding": 3, "is_polar": false, "nearest_neighbours_Å": {"Mo–O": 1.91, "Co–O": 2.08, "Sr–O": 2.53}, "neighbours": {"Sr": "12 O at 2.53 to 3.10 Å [SrO₁₂ cuboctahedron]", "Co": "6 O at 2.08 Å [CoO₆ octahedron]", "Mo": "6 O (4 at 1.91 and 2 at 1.92 Å) [MoO₆ octahedron]", "O1": "1 Mo at 1.92 Å, 1 Co at 2.08 Å (Mo–O–Co 162°) and 4 Sr (1 at 2.53, 2 at 2.81 and 1 at 3.10 Å)", "O2": "1 Mo at 1.91 Å, 1 Co at 2.08 Å (Mo–O–Co 167°) and 4 Sr (2 at 2.63 and 2 at 2.97 Å)"}, "shortest_distances_of_other_pairs_Å": {"Sr–Co": 3.41, "Sr–Mo": 3.41, "Sr–Sr": 3.92, "Co–Mo": 3.94}, "lowest_mixture_of_other_formulas": [{"formula": "Sr3MoO6", "space_group": "P1", "share_of_atoms": 0.5, "formation_energy_eV_per_atom": -2.848, "structure_is_by_analogy": true}, {"formula": "SrMoO4", "space_group": "I4_1/a", "share_of_atoms": 0.3, "formation_energy_eV_per_atom": -2.678, "structure_is_from": "the Materials Project"}, {"formula": "CoO", "space_group": "P6_3mc", "share_of_atoms": 0.2, "formation_energy_eV_per_atom": -1.233, "structure_is_from": "the Materials Project"}], "energy_above_that_mixture_meV_per_atom": -26}, "measured": ["Measured on Sr2CoMoO6 (I4/m): formation enthalpy -2423 kJ/mol, or -2.511 eV/atom (powder, 298.15 K, drop solution calorimetry).", "Measured on Sr2CoMoO6 (I4/m): formation enthalpy -2423 kJ/mol (powder, 298.15 K, drop solution calorimetry)."], "structure": {"cell": {"a": 9.689, "b": 5.58, "c": 5.632, "beta": 125.52}, "sites": [["Sr", "4i", 0.2512, 0, 0.7553], ["Co", "2a", 0, 0, 0], ["Mo", "2d", 0, 0.5, 0.5], ["O", "4i", 0.2602, 0, 0.3149], ["O", "8j", 0.0289, 0.2593, 0.7677]], "relaxed_in": "r²SCAN+U (U = 2.3 eV on Co and 2.7 eV on Mo)", "before_relaxation": {"source": "a calculated one from the Materials Project", "space_group": "Fm-3m", "cell": {"a": 8.013}, "sites": [["Sr", "8c", 0.25, 0.25, 0.25], ["Co", "4a", 0, 0, 0], ["Mo", "4b", 0.5, 0.5, 0.5], ["O", "24e", 0.2579, 0, 0]]}}, "notes_on_the_results": {"notes": ["The crystal's relaxation began in space group Fm-3m with 10 atoms in the primitive cell, and didn't keep that symmetry.", "Through its 12 O, Sr shares faces with 6 Sr, 4 Co and 4 Mo, and corners with 12 Sr. Through its 6 O, Co shares faces with 8 Sr, and corners with 6 Mo. Through its 6 O, Mo shares faces with 8 Sr, and corners with 6 Co.", "The CoO in the mixture lies 4 meV per atom below its usual form, which is in space group Fm-3m (COD 1533087).", "Another structure of this formula, one from the Materials Project in space group I4/m, is level with the crystal, and has nearly the same volume.", "Occupations of the d shells' natural orbitals, out of 1 for each spin, with U = 2.3 eV on Co and 2.7 eV on Mo: Co, majority 1.00, 0.99 × 4 and minority 0.98, 0.97, 0.13, 0.12, 0.05; Mo, 0.42 × 2, 0.39, 0.38 × 2 in both spins.", "The electrons with a U may settle in several states, and this is the lowest that a search found in this cell. The orbitals with a U have less symmetry than the starting structure, and the atoms were free to follow."]}, "run_times": {"relaxation_and_ground_state": ["r²SCAN+U single point, 3 runs (10 atoms, 4×4×4 k-mesh, spin-polarised): 7 to 8 s each on 4 vCPUs (AMD EPYC), summing to 23 s.", "r²SCAN+U search for the lowest filling of the orbitals, 3 runs (spin-polarised, light settings): from 10 s (20 atoms, 15 k-points) to 53 s (10 atoms, 3×3×3 k-mesh) on 4 vCPUs (AMD EPYC), summing to 96 s.", "r²SCAN+U single point, 16 runs: from 4 s (10 atoms, 4×4×4 k-mesh, light settings) to 12 s (20 atoms, 32 k-points, spin-polarised, light settings) on 4 vCPUs (AMD EPYC), summing to 2.4 min.", "r²SCAN+U single point, 5 runs (spin-polarised): from 7 s (20 atoms, 32 k-points, light settings) to 18 s (20 atoms, 192 k-points) on 16 vCPUs (AMD EPYC), summing to 59 s.", "r²SCAN+U relaxation, 3 runs (10 atoms, 4×4×4 k-mesh, spin-polarised): from 9 s (5 steps) to 27 s (10 steps) on 4 vCPUs (AMD EPYC), summing to 46 s.", "r²SCAN+U single point with band energies, 3 runs (20 atoms, 192 k-points, spin-polarised): from 17 s (bands at 20 k-points) to 29 s (bands at 50 k-points) on 16 vCPUs (AMD EPYC), summing to 70 s.", "Together these used 55 vCPU-minutes."]}}